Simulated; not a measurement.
{"formula": "Na4PuO4(OH)3·2H2O", "space_group": "P-1", "property": "core-level shift in X-ray photoemission", "of": {"line": "Na 1s", "reference": "sodium, in space group 229"}, "method": {"name": "r²SCAN without spin–orbit coupling, with a core electron taken out of one atom in a supercell of 84 atoms, and the valence electrons relaxed (ΔSCF). Our own script subtracts the reference crystal's result", "program": "VASP 6.6.1, with our DFT code and pydefect 0.10.1 for a charged supercell's images", "known_error": "Our only tests on magnets were ten lines of Fe, Co, Ni, NiO, Co₃Sn₂S₂, CuBi₂O₄ and VN (to which r²SCAN gives moments), of which divalent Cu's lay 1.5 eV below the measured one, and the others from 0.7 below to 0.4 above, while in ionic oxides without moments most lines were about 1 eV too high."}, "notes": ["The hole leaves the supercell charged. The screening part includes a correction of +0.79 eV for its periodic images, with the electrons' permittivity of 2.6 to 2.7 that our DFT code gives in PBEsol+U.", "Counted from the valence band's top, as the known error's measurements of such crystals are too, a shift tells as much of that top as of the atom's charge. Counted from the Fermi level, as most spectra are, the line would lie higher by up to that top's real distance from the conduction band. The top is r²SCAN's, whose error differs between kinds of state, so a small shift between two crystals with unlike tops may be the functional's.", "The f states of Pu are treated as ordinary bands, without spin–orbit coupling or a correction for their correlation. If they lie at the valence band's top, the energy, which is counted from there, is less sure than usual.", "The sites of Na are numbered as the structure lists them, and a value without a site is the mean over its atoms.", "A positive shift is a higher binding energy than the reference's. The initial-state part is from the level's depth in the ground state, and the screening part is positive where the hole is screened less well than in the reference. Satellites, vibrations and surfaces are left out.", "The level's depth is from the crystal's own cell, and the screening part from two runs of the supercell with the same settings, with the hole and without. There the hole's atom is a species of its own, and the others may have softer PAW files.", "The reference was calculated at its measured structure.", "The remaining notes are on the crystal's structure and ground state.", "A partly filled 5f shell has several states in r²SCAN, and a calculation can end in one that is up to 0.1 eV per atom above the lowest, with another gap and another ranking of the magnetic orders.", "r²SCAN puts the filled 5f levels of plutonium too high and the empty ones too low, so the real gap may be much wider than r²SCAN's, as it was by 1.5 to 2 eV in our tests of three dioxides.", "With spin–orbit coupling a gap in r²SCAN is usually too narrow, so it needn't be nearer the real one than the gap without.", "r²SCAN can choose the wrong magnetic order, or give one to a crystal that really has none."], "caution": "The crystal's structure or ground state is in some doubt; see the notes after the results.", "values": {"binding_energy_from_the_valence_band_top_eV": 1069.83, "binding_energy_shift_eV": -1.97, "initial_state_part_eV": -4.64, "screening_part_eV": 2.67, "binding_energy_from_the_valence_band_top_by_site_eV": {"Na1": 1069.83, "Na2": 1069.71, "Na3": 1069.8, "Na4": 1069.99}, "binding_energy_shift_by_site_eV": {"Na1": -1.97, "Na2": -2.09, "Na3": -2.0, "Na4": -1.81}, "initial_state_part_by_site_eV": {"Na1": -4.69, "Na2": -4.78, "Na3": -4.61, "Na4": -4.48}, "screening_part_by_site_eV": {"Na1": 2.71, "Na2": 2.69, "Na3": 2.61, "Na4": 2.66}, "counted_from": "the valence band's top", "reference_counted_from": "the Fermi level"}, "structure": {"cell": {"a": 5.902, "b": 8.029, "c": 10.823, "alpha": 104.33, "beta": 101.17, "gamma": 106.42}, "sites": [["Na", "2i", 0.0241, 0.2193, 0.0931], ["Na", "2i", 0.1146, 0.3518, 0.4249], ["Na", "2i", 0.2895, 0.0329, 0.584], ["Na", "2i", 0.4465, 0.1591, 0.9243], ["Pu", "2i", 0.1351, 0.9144, 0.2485], ["O", "2i", 0.017, 0.1979, 0.5964], ["O", "2i", 0.0788, 0.9477, 0.7471], ["O", "2i", 0.1081, 0.2722, 0.8958], ["O", "2i", 0.2504, 0.5801, 0.637], ["O", "2i", 0.2566, 0.6327, 0.8836], ["O", "2i", 0.2912, 0.0362, 0.0932], ["O", "2i", 0.3161, 0.4506, 0.2789], ["O", "2i", 0.3515, 0.7812, 0.2411], ["O", "2i", 0.3771, 0.1038, 0.3916], ["H", "2i", 0.0873, 0.3304, 0.6312], ["H", "2i", 0.206, 0.5101, 0.8914], ["H", "2i", 0.2534, 0.6135, 0.7864], ["H", "2i", 0.3511, 0.687, 0.6217], ["H", "2i", 0.327, 0.5688, 0.2665], ["H", "2i", 0.4272, 0.147, 0.1471], ["H", "2i", 0.4895, 0.4545, 0.3096]], "relaxed_in": "r²SCAN", "starting_structure": "a measured one from the Crystallography Open Database"}, "ground_state": {"method": "r²SCAN", "program": "our DFT code", "energy_above_hull_meV_per_atom": 0, "magnetic_order": "ferromagnetic", "kind_of_order_is_decided_in_this_method": false}, "notes_on_the_results": {"notes": ["The spins were started in the crystal's ferromagnetic order. The reference, sodium, is calculated with no moments allowed, so any shift includes what the moments themselves do.", "The remaining notes are on the crystal's structure and ground state.", "The ground state's moments on plutonium are the spins alone, without the orbital moments that spin–orbit coupling brings. The real moments on plutonium, and their order, may be quite different, or they may vanish.", "The magnetic order is undecided, since the lowest states are too close to rank with confidence."]}, "run_times": {"this_property": ["Our DFT code, PBEsol+U DFPT permittivity and Born charges with their ground state (42 atoms, 48 k-points, 192-point k-mesh for the field's response in a reduced basis, spin-polarised): 11 min on 32 vCPUs (Intel Xeon).", "pydefect, image-charge correction: 2 s on 4 vCPUs (AMD EPYC).", "Its runs, timed or not, include those on its reference."]}}